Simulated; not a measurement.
{"formula": "C15H15Cl5Cu5N3S3", "space_group": "Cm", "property": "electric field gradients and quadrupole couplings", "method": {"name": "r²SCAN+rVV10", "program": "dft", "known_error": "In our tests on 74 crystals, 83 quadrupole couplings of various elements lay typically 10% from the measured ones, and within 25% four times in five, though small ones can be far off."}, "notes": ["The gradients are for atoms at rest. Vzz is the tensor's principal value of largest size. A coupling is the size of eQVzz/h, for the isotope's tabulated quadrupole moment Q (Stone, IAEA, INDC(NDS)-0833, 2021). A site's number counts its element's sites in the structure's order.", "Our tests had no ²H, and no ¹⁴N in a molecule. Where water or a CH₃, NH₃ or NH₄ group turns, a measured coupling is an average, and can be far smaller.", "The remaining notes are on the crystal's structure and ground state.", "r²SCAN binds monovalent Cu in halides too weakly against divalent Cu and the metal, by 0.3 to 0.5 eV for each Cu atom in our tests against measurement. So it makes the real CuCl, CuBr and CuI unstable, and halides with less Cu too stable.", "r²SCAN+rVV10 puts Cu's and Ag's filled d levels too high, so such a compound's gap is typically 0.6 to 1.1 eV too narrow, and can close."], "caution": "Some of these results are doubtful; see the notes after them.", "values": {"sites": {"N1": {"Vzz_1e21_V_per_m2": -2.49, "asymmetry": 0.62, "isotope": "14N", "quadrupole_coupling_size_MHz": 1.23, "highest_NQR_line_MHz": 1.11}, "N2": {"Vzz_1e21_V_per_m2": -2.48, "asymmetry": 0.77, "isotope": "14N", "quadrupole_coupling_size_MHz": 1.23, "highest_NQR_line_MHz": 1.16}, "H1": {"Vzz_1e21_V_per_m2": 3.18, "asymmetry": 0.13, "isotope": "2H", "quadrupole_coupling_size_MHz": 0.22, "highest_NQR_line_MHz": 0.172}, "H2": {"Vzz_1e21_V_per_m2": 3.03, "asymmetry": 0.13, "isotope": "2H", "quadrupole_coupling_size_MHz": 0.209, "highest_NQR_line_MHz": 0.164}, "H3": {"Vzz_1e21_V_per_m2": 2.8, "asymmetry": 0.07, "isotope": "2H", "quadrupole_coupling_size_MHz": 0.193, "highest_NQR_line_MHz": 0.148}, "H4": {"Vzz_1e21_V_per_m2": 2.67, "asymmetry": 0.07, "isotope": "2H", "quadrupole_coupling_size_MHz": 0.185, "highest_NQR_line_MHz": 0.142}, "H5": {"Vzz_1e21_V_per_m2": 2.78, "asymmetry": 0.08, "isotope": "2H", "quadrupole_coupling_size_MHz": 0.192, "highest_NQR_line_MHz": 0.148}, "H6": {"Vzz_1e21_V_per_m2": 2.79, "asymmetry": 0.08, "isotope": "2H", "quadrupole_coupling_size_MHz": 0.193, "highest_NQR_line_MHz": 0.149}, "H7": {"Vzz_1e21_V_per_m2": 2.74, "asymmetry": 0.08, "isotope": "2H", "quadrupole_coupling_size_MHz": 0.189, "highest_NQR_line_MHz": 0.146}, "H8": {"Vzz_1e21_V_per_m2": 2.8, "asymmetry": 0.08, "isotope": "2H", "quadrupole_coupling_size_MHz": 0.194, "highest_NQR_line_MHz": 0.149}, "Cu1": {"Vzz_1e21_V_per_m2": -2.59, "asymmetry": 0.27, "Vzz_axis": "along b", "isotope": "63Cu", "quadrupole_coupling_size_MHz": 13.8, "highest_NQR_line_MHz": 6.98}, "Cu2": {"Vzz_1e21_V_per_m2": 9.44, "asymmetry": 0.11, "Vzz_axis": "at 88° to its shortest bond (to S)", "isotope": "63Cu", "quadrupole_coupling_size_MHz": 50.2, "highest_NQR_line_MHz": 25.2}, "Cu3": {"Vzz_1e21_V_per_m2": 9.48, "asymmetry": 0.42, "Vzz_axis": "at 81° to its shortest bond (to S)", "isotope": "63Cu", "quadrupole_coupling_size_MHz": 50.4, "highest_NQR_line_MHz": 26.0}, "C1": {"Vzz_1e21_V_per_m2": -2.8, "asymmetry": 0.99}, "C2": {"Vzz_1e21_V_per_m2": 2.96, "asymmetry": 0.94}, "C3": {"Vzz_1e21_V_per_m2": -3.22, "asymmetry": 0.72}, "C4": {"Vzz_1e21_V_per_m2": 2.73, "asymmetry": 0.44}, "C5": {"Vzz_1e21_V_per_m2": 2.75, "asymmetry": 0.29}, "C6": {"Vzz_1e21_V_per_m2": -3.43, "asymmetry": 0.68}, "C7": {"Vzz_1e21_V_per_m2": 2.74, "asymmetry": 0.27}, "C8": {"Vzz_1e21_V_per_m2": -3.48, "asymmetry": 0.75}, "S1": {"Vzz_1e21_V_per_m2": 16.6, "asymmetry": 0.25, "isotope": "33S", "quadrupole_coupling_size_MHz": 27.9, "highest_NQR_line_MHz": 14.1}, "S2": {"Vzz_1e21_V_per_m2": 16.5, "asymmetry": 0.13, "isotope": "33S", "quadrupole_coupling_size_MHz": 27.6, "highest_NQR_line_MHz": 13.8}, "Cl1": {"Vzz_1e21_V_per_m2": 11.0, "asymmetry": 0.37, "isotope": "35Cl", "quadrupole_coupling_size_MHz": 21.6, "highest_NQR_line_MHz": 11.1}, "Cl2": {"Vzz_1e21_V_per_m2": 9.03, "asymmetry": 0.41, "isotope": "35Cl", "quadrupole_coupling_size_MHz": 17.8, "highest_NQR_line_MHz": 9.17}, "Cl3": {"Vzz_1e21_V_per_m2": 9.63, "asymmetry": 0.03, "isotope": "35Cl", "quadrupole_coupling_size_MHz": 19.0, "highest_NQR_line_MHz": 9.51}}}, "structure": {"cell": {"a": 10.654, "b": 20.522, "c": 5.275, "beta": 107}, "sites": [["N", "2a", 0, 0, 0], ["N", "4b", 0.0169, 0.2301, 0.3301], ["H", "2a", 0.0693, 0, 0.9009], ["H", "4b", 0.0181, 0.1909, 0.4514], ["H", "4b", 0.1515, 0.1851, 0.1748], ["H", "4b", 0.1674, 0.281, 0.8933], ["H", "4b", 0.3294, 0.3949, 0.2508], ["H", "4b", 0.3806, 0.123, 0.1966], ["H", "4b", 0.3814, 0.2226, 0.4742], ["H", "4b", 0.4954, 0.3997, -0.0033], ["Cu", "2a", 0.5032, 0, 0.061], ["Cu", "4b", 0.1904, 0.4086, 0.6488], ["Cu", "4b", 0.3326, 0.0626, 0.6409], ["C", "2a", 0.8156, 0, 0.2699], ["C", "4b", 0.0257, 0.3373, 0.0257], ["C", "4b", 0.0952, 0.2291, 0.1712], ["C", "4b", 0.1017, 0.282, 0.0162], ["C", "4b", 0.3625, 0.4413, 0.1962], ["C", "4b", 0.4409, 0.2182, 0.3404], ["C", "4b", 0.4424, 0.1643, 0.1883], ["C", "4b", 0.4554, 0.4427, 0.0619], ["S", "2a", 0.694, 0, 0.4351], ["S", "4b", 0.0338, 0.4074, 0.8429], ["Cl", "2a", 0.33, 0, 0.2697], ["Cl", "4b", 0.1519, 0.1054, 0.6812], ["Cl", "4b", 0.3167, 0.3226, 0.6618]], "relaxed_in": "r²SCAN+rVV10", "starting_structure": "a measured one from the Crystallography Open Database"}, "ground_state": {"method": "r²SCAN+rVV10", "program": "dft", "energy_above_hull_meV_per_atom": 190, "magnetic_order": "none"}, "notes_on_the_results": {"notes": ["By Löwdin's projections, Cu1's d orbitals hold 9.81 electrons, and dxy + dx²−y² − (dxz + dyz)/2 − dz² is 0.00, with z along the axis of Vzz; Cu2's d orbitals hold 9.80 electrons, and dxy + dx²−y² − (dxz + dyz)/2 − dz² is −0.05, with z along the axis of Vzz; Cu3's d orbitals hold 9.81 electrons, and dxy + dx²−y² − (dxz + dyz)/2 − dz² is −0.01, with z along the axis of Vzz. These counts move charge from anions to cations, so they compare only between sites with like neighbours, and to about 0.03 electron. A positive imbalance makes Vzz more positive, but uneven p orbitals, which aren't counted, often outweigh it.", "Where the asymmetry is near 1, Vzz's sign and axis say little.", "The remaining notes are on the crystal's structure and ground state.", "Its volume ends 6% smaller than in the measured structure from which it began. The calculation leaves out thermal and zero-point expansion."]}, "run_times": {"this_property": ["r²SCAN+rVV10 single point with electric field gradients (46 atoms, 72 k-points): 41 s on 16 vCPUs (AMD EPYC).", "r²SCAN+rVV10 single point (46 atoms, 72 k-points): 58 s on 16 vCPUs (AMD EPYC).", "Together these used 26 vCPU-minutes."]}}